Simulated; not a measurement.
{"formula": "Zr5Ge2Te", "space_group": "I4/mcm", "property": "electric field gradients and quadrupole couplings", "method": {"name": "r²SCAN", "program": "dft", "known_error": "In our tests on 74 crystals, 83 quadrupole couplings of various elements lay typically 10% from the measured ones, and within 25% four times in five, though small ones can be far off."}, "notes": ["The gradients are for atoms at rest. Vzz is the tensor's principal value of largest size. A coupling is the size of eQVzz/h, for the isotope's tabulated quadrupole moment Q (Stone, IAEA, INDC(NDS)-0833, 2021). A site's number counts its element's sites in the structure's order.", "Spin–orbit coupling is left out, which can move the gradients at and beside Te. In our tests it moved some heavy elements' by next to nothing, and Bi's in Bi₂Se₃ by over half."], "caution": "Some of these results are doubtful; see the notes after them.", "values": {"sites": {"Zr1": {"Vzz_1e21_V_per_m2": 10.1, "asymmetry": 0.0, "isotope": "91Zr", "quadrupole_coupling_size_MHz": 42.8, "highest_NQR_line_MHz": 12.9}, "Zr2": {"Vzz_1e21_V_per_m2": -4.08, "asymmetry": 0.77, "isotope": "91Zr", "quadrupole_coupling_size_MHz": 17.3, "highest_NQR_line_MHz": 4.77}, "Ge": {"Vzz_1e21_V_per_m2": 8.65, "asymmetry": 0.47, "Vzz_axis": "at right angles to c (towards a neighbouring Ge)", "isotope": "73Ge", "quadrupole_coupling_size_MHz": 41.0, "highest_NQR_line_MHz": 6.71}, "Te": {"Vzz_1e21_V_per_m2": 8.35, "asymmetry": 0.0}}}, "structure": {"cell": {"a": 7.113, "c": 12.969}, "sites": [["Zr", "4c", 0, 0, 0], ["Zr", "16l", 0.1608, 0.6608, 0.1461], ["Ge", "8h", 0.3627, 0.8627, 0], ["Te", "4a", 0, 0, 0.25]], "relaxed_in": "r²SCAN", "starting_structure": "a guess, made by putting other elements into another crystal's structure, and relaxing or resizing it with learned potentials"}, "ground_state": {"method": "r²SCAN", "program": "dft", "energy_above_hull_meV_per_atom": 0, "magnetic_order": "none"}, "notes_on_the_results": {"notes": ["By Löwdin's projections, Ge's p orbital along the axis of Vzz holds 0.92 electrons, and the two across it 1.12 each on average. These counts move charge from anions to cations, so they compare only between sites with like neighbours, and to about 0.03 electron. In our tests an imbalance of under 0.2 electron followed the gradient poorly.", "At Zr1, Zr2 and Te, a coarser mesh of k-points may change the gradient by up to a quarter, or by 0.04 × 10²¹ V/m² where it is small."]}, "run_times": {"this_property": ["r²SCAN single point with electric field gradients (16 atoms, 600 k-points): 15 s on 16 vCPUs (AMD EPYC).", "r²SCAN single point with electric field gradients (16 atoms, 288 k-points): 27 s on 4 vCPUs (AMD EPYC).", "r²SCAN single point (16 atoms, 288 k-points): 37 s on 4 vCPUs (AMD EPYC).", "Together these used 8.3 vCPU-minutes."]}}